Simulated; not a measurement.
{"formula": "K4SnSiS6", "space_group": "P1", "property": "orbital make-up of the electronic states", "method": {"name": "r²SCAN+rVV10, with Löwdin's projections of the states", "program": "our DFT code", "known_error": "In our tests on 61 crystals, our DFT code and VASP agreed within 0.05 eV on a centre and 1 point on a share nine times in ten, but another choice of orbitals often changes a share by 10 to 60% of itself, and typically moves a centre by 0.1 eV, or by 0.3 for an early metal's d and 0.7 for a metal's p."}, "notes": ["Our DFT code projects the states on free atoms' orbitals, made orthogonal by Löwdin's method, and our own script averages over energy, so counts and shares are approximate.", "A shell's centre is the mean energy of the middle 80% of its filled states, over all its element's atoms, and its marks are the means around their 10% and 90% points. Its count includes its share of the bonds, so a formally empty shell has one too.", "Energies are from the valence-band top, and states are counted down to −17 eV. A shell may have gaps between its marks, so its centre is a mean and needn't be a level. Weight in a distant band can pull a mark far out, and the centre too.", "The shares of the highest filled and the lowest empty state are means over any states that are degenerate with them. Those within 0.3 eV can differ, since a flatter band nearby can outweigh that state.", "The rest of the states lies in shells that aren't named, such as most elements' outer s, or in no orbital, as between the atoms. Most metals' empty p shells aren't projected on, so their neighbours' counts and shares take in part of that weight.", "These states are calculated without spin–orbit coupling, which would split Sn 5p.", "The remaining notes are on the crystal's structure and ground state.", "The gap in r²SCAN+rVV10 is typically 20 to 30% too narrow, by our tests."], "structure": {"cell": {"a": 6.626, "b": 7.218, "c": 8.151, "alpha": 74.72, "beta": 71.91, "gamma": 66.56}, "sites": [["K", "1a", 0, 0, 0], ["K", "1a", 0.1807, 0.4104, 0.2538], ["K", "1a", 0.4489, 0.7441, 0.431], ["K", "1a", 0.7489, 0.6588, 0.8114], ["Sn", "1a", 0.4592, 0.2615, 0.8101], ["Si", "1a", 0.7402, 0.1398, 0.4331], ["S", "1a", 0.2525, 0.6026, 0.8415], ["S", "1a", 0.3964, 0.1488, 0.5761], ["S", "1a", 0.4701, 0.0062, 0.0545], ["S", "1a", 0.7276, 0.3653, 0.2118], ["S", "1a", 0.838, 0.2365, 0.6263], ["S", "1a", 0.9318, 0.8369, 0.4031]], "relaxed_in": "r²SCAN+rVV10", "starting_structure": "a calculated one from the Open Quantum Materials Database"}, "values": {"filled_shells": {"K 3p": {"electrons_per_atom": 6.0, "centre_eV": -12.64, "lower_mark_eV": -12.9, "upper_mark_eV": -12.3}, "Sn 5s": {"electrons_per_atom": 1.1, "centre_eV": -7.96, "lower_mark_eV": -13.4, "upper_mark_eV": -5.3}, "Sn 5p": {"electrons_per_atom": 2.0, "centre_eV": null, "lower_mark_eV": null, "upper_mark_eV": -1.9}, "Si 3p": {"electrons_per_atom": 2.2, "centre_eV": null, "lower_mark_eV": null, "upper_mark_eV": -2.2}, "S 3p": {"electrons_per_atom": 4.9, "centre_eV": -1.45, "lower_mark_eV": -4.3, "upper_mark_eV": -0.2}}, "shares_within_0.3_eV_of_the_valence_band_top_percent": {"S 3p": 97, "the rest": 2}, "shares_within_0.3_eV_of_the_conduction_band_bottom_percent": {"S 3p": 46, "Sn 5s": 32, "Si 3p": 3, "Sn 5p": 1, "the rest": 18}, "shares_of_the_highest_filled_state_percent": {"S 3p": 98, "the rest": 2}, "shares_of_the_lowest_empty_state_percent": {"S 3p": 37, "Sn 5s": 25, "Si 3p": 1, "Sn 5p": 1, "the rest": 36}}, "ground_state": {"method": "r²SCAN+rVV10", "program": "our DFT code", "energy_above_hull_meV_per_atom": 7, "magnetic_order": "none"}, "notes_on_the_results": {"notes": ["Part of Sn 5p lies far down, among the s bands, which pull its lower mark down to −12.2 eV, and can pull its centre too, which comes out at −5.21 eV, so neither is given as a value.", "Part of Si 3p lies far down, among the s bands, which pull its lower mark down to −12.2 eV, and can pull its centre too, which comes out at −6.09 eV, so neither is given as a value.", "The highest energy at which K 3p holds most of the states is −12.49 eV, and the next band begins 0.40 eV above that."]}, "run_times": {"this_property": ["Our DFT code, r²SCAN+rVV10 single point with density of states (12 atoms, 80 k-points, 720-point k-mesh for the density of states): 1.9 min on 16 vCPUs (Intel Xeon)."]}}